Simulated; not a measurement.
{"conductor": "Cu2Al3 (D513)", "space_group": "P-3m1 (164)", "shape": "a free-standing wire along [2-1-10]", "atoms_in_the_bare_cut's_repeat": "Al3Cu2", "nominal_diameter_nm_at_r²SCAN's_lattice": 0.47, "series": ["The wires of Cu2Al3 (D513) along [2-1-10]"], "about": "The ballistic conductance counts the channels that are open along the current, with the atoms at rest. It's the most that this perfect periodic structure could pass, with ideal contacts, and isn't a resistivity: a real line conducts far less once it's longer than a mean free path, and roughness can scatter its surface's states most.", "method": "Plane-wave PAW DFT in VASP, in r²SCAN, PBEsol and RPBE, at 450 eV, with the datasets Al and Cu, about 11 Å of vacuum and no dipole correction. The structure is r²SCAN's, and in PBEsol and RPBE it's scaled evenly to that method's own bulk volume, without being relaxed again. The self-consistent run, which gives the work function, has a Gaussian smearing of 0.06 eV, and k-points that span 60 Å or more. In its fixed potential we took the bands and their slopes at 76 k-points in r²SCAN, on a mesh that is 6 times as fine near the Fermi level. Our own script then continued each level linearly across its cell of that mesh, found the chemical potential at 300 K, and averaged the number of open channels over the electrons' energies. The bulk's values are calculated likewise, along the same direction. The nominal diameter and cross-section are those of a cylinder that holds the conductor's atoms at the bulk's mean volume for an atom. The excess energy is at 0 K, over as much of the bulk crystal as its atoms make. 1 fΩ m² is 10⁻¹⁵ Ω m², and one quantum is 77.5 µS.", "structure_found_by": "Of the round cuts of about this diameter through the crystal, we took the one that breaks the fewest bonds for its girth and keeps near the formula, by a count of bonds and not by DFT. It keeps r²SCAN's bulk lattice along its axis, in the shortest repeat. PBEsol relaxed all its atoms, both as cut and from a shaken start with no symmetry. The shaken one ended no lower, to within 4 meV, so r²SCAN then relaxed the other. Longer repeats and other packings weren't searched, so it needn't be the lowest form, and a real wire might reconstruct or break up. r²SCAN's relaxation has 0.1 eV of smearing, and k-points that span 80 Å or more. With those it also tried a start with parallel moments and one with mixed signs. No moment of 0.1 μB stayed that lowers the cell by 3 meV. r²SCAN's final run at that structure had no spin and a conductance along [2-1-10] of 1.1 per fΩ m². Another start ended 11 meV lower, with a largest moment of 0.02 μB and a conductance along [2-1-10] of 1.16 per fΩ m². On k-points that span 150 Å, a new start gained 7.1 meV at best. We then relaxed it once more, from that other start, with those k-points and the final run's smearing, and with each stage taking the last one's density. It then lay 7 meV below the first of those two states. The results are all at this last structure, where the other methods have no spin, unless a start from r²SCAN's moments, scaled up, ended over 3 meV lower, and a gain of under 30 meV held on denser k-points. Another magnetic order may be lower still.", "tests": "Our sums gave free electrons' exact conductance within 1% in one, two and three dimensions, but they can miscount at a node or a small gap, usually upwards, unless the mesh there is very fine. Several metals' bulk conductances are within about 1% of those that a second code, our DFT code, gave by another method, and CoSi's and CuAl2's within 3%. A finer mesh moved most tested bulks' by at most about 1%. In six wires, of Cu, Ru, Mo, NiAl, CoSi and NbAs, a cutoff of 600 eV, 5 Å more vacuum or denser k-points in the self-consistent run moved r²SCAN's conductance by at most 1.3%, its excess energy by 0.2% and its work function by 0.09 eV (2%). Two other settings matter more. ", "lab_check": "The conductance hasn't been checked against measurements. The work functions missed our check, on 24 clean faces of ten elements, in films of 1.5 nm or more, against Derry, Kern and Worth's recommended values (as arXiv:1902.07811 quotes them). On average r²SCAN's were 0.28 eV (5.9%) off, PBEsol's 0.20 eV (4.2%) and RPBE's 0.41 eV (8.7%), mostly too low, where our mark was 5%. Their changes between faces were 38 to 43% off, against a mark of 35%, though about 89% had the right sign.", "doubts": ["Some of these results are doubtful; see the notes after them."], "results": {"r²SCAN": {"ballistic_conductance_along": {"[2-1-10]": {"in_quanta_of_2e2_over_h": 2.69, "per_area_of_the_cross_section_per_fOhm_m2": 1.18, "the_bulk's_per_fOhm_m2": 0.547, "over_the_bulk's": 2.15, "quanta_with_the_chemical_potential_shifted_by_eV": {"-0.2": 3.96, "-0.1": 3.75, "+0.1": 3.08, "+0.2": 3.79}, "percent_in_the_up_spin": 56, "conductivity_over_the_bulk's_if_all_states_had_one_lifetime": 1.71}}, "density_of_states_at_the_chemical_potential_per_eV_and_atom_of_the_conductor": 0.584, "the_bulk's_density_of_states": 0.19, "work_function_eV": 4.04, "excess_energy_eV_per_atom": 1.279, "excess_energy_per_nominal_surface_J_m2": 1.68, "moments_in_the_atoms'_spheres_muB": {"least": 0.0, "most": 0.02, "sum": 0.05}}, "PBEsol": {"lengths_scaled_by": 1.0001, "ballistic_conductance_along": {"[2-1-10]": {"in_quanta_of_2e2_over_h": 2.84, "per_area_of_the_cross_section_per_fOhm_m2": 1.24, "the_bulk's_per_fOhm_m2": 0.58, "over_the_bulk's": 2.14, "quanta_with_the_chemical_potential_shifted_by_eV": {"-0.2": 3.8, "-0.1": 3.23, "+0.1": 3.92, "+0.2": 3.88}, "conductivity_over_the_bulk's_if_all_states_had_one_lifetime": 1.54}}, "density_of_states_at_the_chemical_potential_per_eV_and_atom_of_the_conductor": 1.05, "the_bulk's_density_of_states": 0.234, "work_function_eV": 3.98, "excess_energy_eV_per_atom": 1.285, "excess_energy_per_nominal_surface_J_m2": 1.69}, "RPBE": {"lengths_scaled_by": 1.0197, "ballistic_conductance_along": {"[2-1-10]": {"in_quanta_of_2e2_over_h": 2.89, "per_area_of_the_cross_section_per_fOhm_m2": 1.22, "the_bulk's_per_fOhm_m2": 0.608, "over_the_bulk's": 2.0, "quanta_with_the_chemical_potential_shifted_by_eV": {"-0.2": 3.75, "-0.1": 2.6, "+0.1": 3.93, "+0.2": 3.54}, "conductivity_over_the_bulk's_if_all_states_had_one_lifetime": 1.47}}, "density_of_states_at_the_chemical_potential_per_eV_and_atom_of_the_conductor": 1.11, "the_bulk's_density_of_states": 0.274, "work_function_eV": 3.85, "excess_energy_eV_per_atom": 1.02, "excess_energy_per_nominal_surface_J_m2": 1.29}}, "agreement_on_the_conductance_per_area": {"[2-1-10]": {"range_across_methods_as_percent_of_their_mean": 6, "it_is": "above the bulk's in every method"}}, "inside_the_wire": {"about": "In r²SCAN. The shares of the conductance along [2-1-10] weigh each state by its projections on the atoms' spheres, which favour d orbitals.", "a_bond_joins_atoms_of_the_ideal_cut_within_A": 3.0, "percent_of_the_bulk's_bonds_lost": 50, "mean_change_in_a_bond's_length_percent": -3.6, "widest_distance_across_between_nuclei_A": 3.6, "percent_of_atoms_that_lost_a_bond": 100, "percent_of_the_conductance_on_those": 100}, "structure_in_r²SCAN": {"repeat_A": [[4.0963, 0.0, 0.0]], "currents'_directions": {"[2-1-10]": [1.0, 0.0, 0.0]}, "atoms_A": [["Cu", 2.048, 3.87, 7.224], ["Al", 0.0, 2.437, 6.392], ["Cu", 0.0, 4.613, 5.693], ["Al", 0.0, 4.459, 8.286], ["Al", 2.048, 3.371, 4.881]]}, "notes_on_the_results": {"doubts": ["It has moments in r²SCAN, unlike the bulk in these runs. r²SCAN tends to overestimate a metal's moments, so they may be too large or spurious.", "Only r²SCAN's values are of a state with spin, as the other methods' final runs have none, which is part of their spread.", "In r²SCAN two starts ended in different states of the spins, and this is the lowest that we found."]}, "run_times": ["r²SCAN relaxation of a bulk crystal, in VASP, 2 runs (5 atoms): 97 to 263 s each on 16 vCPUs (AMD EPYC).", "r²SCAN bands of a bulk crystal, in VASP (5 atoms): 396 s on 32 vCPUs (AMD EPYC).", "PBEsol relaxation of a bulk crystal, in VASP, 2 runs (5 atoms): 46 to 96 s each on 16 vCPUs (AMD EPYC).", "PBEsol bands of a bulk crystal, in VASP (5 atoms): 164 s on 32 vCPUs (AMD EPYC).", "RPBE relaxation of a bulk crystal, in VASP, 2 runs (5 atoms): 24 to 106 s each on 16 vCPUs (Intel Xeon).", "RPBE bands of a bulk crystal, in VASP (5 atoms): 156 s on 32 vCPUs (AMD EPYC).", "PBEsol relaxation of a wire, in VASP, 2 runs (5 atoms): 32 to 59 s each on 16 vCPUs (AMD EPYC, Intel Xeon).", "r²SCAN relaxation of a wire, in VASP (5 atoms): 195 s on 16 vCPUs (AMD EPYC).", "r²SCAN single point of a wire, in VASP, 8 runs (5 atoms): 56 to 388 s each on 16 vCPUs (AMD EPYC, Intel Xeon).", "r²SCAN bands of a wire, in VASP, 2 runs (5 atoms): 311 to 574 s each on 16 vCPUs (AMD EPYC, Intel Xeon).", "r²SCAN single point of a bulk crystal, in VASP (5 atoms): 474 s on 16 vCPUs (AMD EPYC).", "PBEsol bands of a wire, in VASP, 2 runs (5 atoms): 114 to 128 s each on 16 vCPUs (AMD EPYC, Intel Xeon).", "PBEsol single point of a bulk crystal, in VASP (5 atoms): 160 s on 16 vCPUs (Intel Xeon).", "RPBE bands of a wire, in VASP, 2 runs (5 atoms): 132 to 141 s each on 16 vCPUs (AMD EPYC).", "RPBE single point of a bulk crystal, in VASP (5 atoms): 178 s on 16 vCPUs (Intel Xeon).", "r²SCAN relaxation and then bands of a wire, in VASP (5 atoms): 1,320 s on 16 vCPUs (AMD EPYC).", "PBEsol single point of a wire, in VASP (5 atoms): 40 s on 16 vCPUs (Intel Xeon).", "RPBE single point of a wire, in VASP (5 atoms): 39 s on 16 vCPUs (Intel Xeon)."]}